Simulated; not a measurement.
{"formula": "KInTe2", "space_group": "I4/mcm", "property": "Bader charges", "method": {"name": "r²SCAN+rVV10, with Bader's analysis of the density", "program": "our DFT code", "known_error": "In our tests on over 100 crystals, our DFT code's and VASP's mean charges of an element differed by 0.01 e in the median, and by about 0.3 e at most, in perchlorates, where our DFT code's match a calculation with all the electrons."}, "notes": ["A Bader charge is not an oxidation state: in a salt it's usually smaller, and in an alloy it also counts how the atoms share the space.", "Our own script averages the atoms' charges, and gives any maximum of the density on a bond between two like atoms of a non-metal or metalloid to those atoms.", "The values leave out spin–orbit coupling.", "The remaining notes are on the crystal's structure and ground state.", "The gap in r²SCAN+rVV10 is typically 20 to 30% too narrow, by our tests.", "With spin–orbit coupling a gap in r²SCAN+rVV10 is usually too narrow, so it needn't be nearer the real one than the gap without."], "values": {"mean_charges_e": {"K": 0.8, "In": 0.83, "Te": -0.81}, "mean_basin_volumes_Å3": {"K": 21.7, "In": 22.7, "Te": 45.6}}, "structure": {"cell": {"a": 8.603, "c": 7.329}, "sites": [["K", "4a", 0, 0, 0.25], ["In", "4b", 0, 0.5, 0.25], ["Te", "8h", 0.1769, 0.6769, 0]], "relaxed_in": "r²SCAN+rVV10", "starting_structure": "a measured one from the Crystallography Open Database"}, "ground_state": {"method": "r²SCAN+rVV10", "program": "our DFT code", "energy_above_hull_meV_per_atom": 0, "magnetic_order": "none"}, "run_times": {"this_property": ["Our DFT code, r²SCAN+rVV10 single point with Bader charges (8 atoms, 144 k-points): 17 s on 4 vCPUs (AMD EPYC)."]}}